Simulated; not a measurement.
{"formula": "YNiCu2", "space_group": "R3m", "property": "relaxed structure and formation energy", "method": {"name": "r²SCAN", "program": "dft", "known_error": "On alloys and other crystals with few anions or none in our tests, it missed measured formation enthalpies by 0.05 eV per atom and volumes by 1.5% on average. Its competing phases and elements may have used any of our builds. Put on one zero, their energies agreed within 0.13 meV per atom in nine of ten, but about one magnetic run in fifty ended in another state."}, "notes": ["A learned potential took the relaxation's first steps, and DFT finished it. No distortion of lower symmetry was looked for, except any that an order of spins or orbitals brings, so the crystal may be unstable against one.", "The hull is built from a list of measured and predicted phases of these elements, in the same method. Most of those were relaxed by a learned potential and then loosely by DFT, which in a few left the potential's cell as it was.", "In our tests the cohesive energies of 22 transition metals missed by 0.4 eV per atom on average, and a compound carries its elements' errors in proportion.", "The states at the Fermi level are averaged over about 0.1 eV.", "A label such as Cu1 counts that element's sites, in the structure's order.", "The formation energy is relative to hcp Y (ferromagnetic in r²SCAN, unlike the real metal; the moments lower that metal by about 40 meV per Y atom), ferromagnetic fcc Ni and fcc Cu."], "values": {"formation_energy_eV_per_atom": -0.201, "energy_above_hull_meV_per_atom": 69, "cohesive_energy_eV_per_atom": 4.34, "band_gap_eV": 0.0, "states_at_fermi_level_per_eV_per_atom": 0.5, "unenhanced_sommerfeld_coefficient_mJ_per_K2_per_mol_of_atoms": 1.18, "density_g_per_cm3": 6.98, "volume_Å3_per_atom": 16.34, "magnetic_order": "none", "dimensions_of_bonding": 3, "is_polar": true, "nearest_neighbours_Å": {"Ni–Cu": 2.38, "Cu–Cu": 2.43, "Y–Cu": 2.74}, "neighbours": {"Y": "10 Cu at 2.74 to 3.35 Å and 4 Ni (1 at 2.75 and 3 at 2.95 Å)", "Ni": "6 Cu (3 at 2.38 and 3 at 2.54 Å) and 4 Y (1 at 2.75 and 3 at 2.95 Å)", "Cu1": "3 Ni at 2.38 Å, 3 Cu at 2.43 Å and 6 Y (3 at 3.19 and 3 at 3.35 Å) [distorted icosahedron]", "Cu2": "3 Cu at 2.43 Å, 3 Ni at 2.54 Å and 4 Y (1 at 2.74 and 3 at 2.96 Å)"}, "lowest_mixture_of_other_formulas": [{"formula": "Y3Ni7Cu2", "space_group": "R-3m", "share_of_atoms": 0.429, "formation_energy_eV_per_atom": -0.337, "structure_is_from": "Alexandria"}, {"formula": "YCu2", "space_group": "Imma", "share_of_atoms": 0.286, "formation_energy_eV_per_atom": -0.244, "structure_is_from": "the Materials Project"}, {"formula": "YCu5", "space_group": "P6/mmm", "share_of_atoms": 0.286, "formation_energy_eV_per_atom": -0.194, "structure_is_from": "the Materials Project"}], "energy_above_that_mixture_meV_per_atom": 69}, "structure": {"cell": {"a": 4.078, "c": 13.613}, "sites": [["Y", "3a", 0, 0, 0], ["Ni", "3a", 0, 0, 0.2023], ["Cu", "3a", 0, 0, 0.5088], ["Cu", "3a", 0, 0, 0.7987]], "relaxed_in": "r²SCAN", "before_relaxation": {"source": "a calculated one from the Alexandria database", "space_group": "R3m", "cell": {"a": 4.126, "c": 13.626}, "sites": [["Y", "3a", 0, 0, 0], ["Ni", "3a", 0, 0, 0.2046], ["Cu", "3a", 0, 0, 0.5079], ["Cu", "3a", 0, 0, 0.7964]]}}, "notes_on_the_results": {"notes": ["Another structure of this formula, one from Alexandria in space group Cmcm, lies 26 meV per atom below the crystal. That structure has a formation energy of −0.227 eV per atom and 15.5 Å³ per atom, and is listed with 8 atoms in its primitive cell. On its own mesh of k-points, that structure's gap is zero in r²SCAN.", "No lower state came from starting with parallel or opposed spins."]}, "run_times": {"relaxation_and_ground_state": ["The learned potential PET-OMat, first guess at the structure, which DFT may not use (4 atoms): 8 s on 4 vCPUs (Intel Xeon).", "r²SCAN single point, 8 runs: from 4 s (4 atoms, 196 k-points, spin-polarised) to 21 s (8 atoms, 392 k-points, spin-polarised, light settings) on 4 vCPUs (AMD EPYC), summing to 64 s.", "r²SCAN single point, 2 runs (8 atoms, spin-polarised, light settings): 10 s (392 k-points) and 12 s (350 k-points) on 16 vCPUs (AMD EPYC).", "r²SCAN relaxation (4 atoms, 675 k-points, 5 steps): 9 s on 4 vCPUs (AMD EPYC).", "r²SCAN relaxation (4 atoms, 3,584 k-points, 6 steps): 11 s on 16 vCPUs (AMD EPYC).", "r²SCAN single point with band energies (4 atoms, 700 k-points, bands at 366 k-points): 17 s on 4 vCPUs (AMD EPYC).", "Together these used 15 vCPU-minutes."]}}